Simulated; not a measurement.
{"material": "amorphous SiO₂/largely crystalline HfO₂ with an oxide layer of 50% Ag and 50% Dy", "family": "dipole layers between amorphous silica and largely crystalline hafnia", "design": {"dopant": "Ag", "codopant": "Dy", "share": 50}, "added_cations_1e14_per_cm2": {"Ag": 3.63, "Dy": 3.63}, "method": "Learned potentials made this structure. NEP89 quenched the two films, and PET-MAD relaxed them, and then, with every mass set to 25 u, melted the middle of the stack at 5000 K, held it at 3200 K for 4.5 ps, cooled it to 1400 K in 9 ps and then to 100 K, and relaxed it. r²SCAN in our DFT code at 500 eV (PAW, Γ point, dipole correction) then relaxed it for up to 12 steps, towards 0.12 eV/Å. Atoms tagged 0 stayed where the potentials put them, and those tagged 2 moved as one body. The undoped stacks' and crystalline oxides' values were calculated beforehand in our DFT code, with the same PAW files. A threshold shift is the vacuum step of a blank, which is the same stack with a layer of HfO₂, less this stack's. The learned potential is poor for open 4f shells, so it melted Y in place of Dy, and only the DFT relaxation tells the two apart. There Dy is trivalent, with its 4f electrons held in the core, so their levels are left out of the gap.", "check_against_measurements": "This method missed its check: for six elements, differences between mean shifts were 0.32 V off, where 0.25 was allowed and predicting no change gives 0.44. That supports a large change's direction, and not its size. The other quantities are unchecked. No measured shift was compared for Ag. Measured with Dy alone, in other stacks: about −0.25 V from a 1 nm cap, of which an unknown share reached the interface (Van Elshocht et al., Journal of Vacuum Science and Technology B 27, 209, 2009).", "limits": "There is no silicon channel, gate metal or fixed charge, and the layer was put at the interface by hand. The potentials have no explicit long-range electrostatics. PET-MAD's energies favour large dipoles more than r²SCAN's do, so it probably exaggerates differences between layers. The slab's free faces can set its gap. The melt's height is fixed by an assumed volume for each oxide, which the added thickness mostly repeats.", "note": "This is one small glass. Its step scatters from glass to glass by 0.6 to 1.2 V, depending on the layer, so only the mean of many is a prediction. A state's shares are as our DFT code divides it among the atoms, and another division would give other shares.", "caution": "Some of these results are doubtful; see the notes after them.", "zero_of_the_shifts": "The blank only adds HfO₂ to HfO₂, which should shift nothing, yet its vacuum step lies 0.26 ± 0.05 V from that of the stack with no layer, for an unknown cause. So the zero of these shifts is unsure by about that much, and those from the blank were mostly more negative than the measured ones.", "threshold_shift_of_all_cells_V": {"mean": -0.834, "standard_error": 0.084, "cells": 120, "mean_from_the_stack_with_no_layer": -0.566}, "r2SCAN": {"vacuum_step_hafnia_less_silica_eV": 0.167, "slab_gap_eV": 2.478, "highest_filled_state_shares": {"O": 0.63, "Si": 0.01, "Hf": 0.02, "Ag": 0.33, "Dy": 0.02}, "lowest_empty_state_shares": {"O": 0.43, "Si": 0.04, "Hf": 0.01, "Ag": 0.49, "Dy": 0.02}, "threshold_shift_V": -1.532, "largest_force_left_eV_per_angstrom": 0.406, "dopants": {"Ag": {"effective_coordination_number": 3.49, "oxygen_bond_angstrom": 2.383, "share_of_its_oxygens_on_Si": 0.77, "share_of_its_oxygens_on_Hf": 0.31}, "Dy": {"effective_coordination_number": 5.49, "oxygen_bond_angstrom": 2.261, "share_of_its_oxygens_on_Si": 0.45, "share_of_its_oxygens_on_Hf": 0.64}}, "Si_O_Si_bridges": 42, "oxygens_on_one_Si": 12, "O_O_bonds": 0}, "structure_from_the_learned_potentials": {"cell_angstrom": [10.5, 10.5, 29.0], "elements": "O O O O O Si Si O Si Si Si Si O O O O O O Si O O O Si O Si Si O Si Si O O O O O O Si O O O O Si O O O O Si Si Si O O O Si Si Si O O O O O O O Si O O O Si O O Si Si O O Hf O O O Hf Hf O O O O Hf O O Hf O O Hf O Hf O O O Hf O O O O O Hf Hf O O O O O O O Hf O O O O O O O Hf Hf Hf Hf O O O O O Hf O O Hf Hf O O Hf Hf O O Hf Hf O Hf Hf O O O Ag O Dy O O Dy Dy O O O Ag Ag Ag O Dy", "tags": "0001110111010010110000111011001110100011000101001010110000100111100011111221121121211121112222111222211222222112111211222111222222121121121112211111111111111111", "positions_angstrom": [[0.65, 7.372, 8.692], [7.923, 1.244, 8.921], [8.606, 9.774, 5.908], [5.012, 4.827, 10.148], [3.16, 9.869, 10.363], [7.88, 6.862, 10.027], [7.054, 9.508, 6.351], [6.561, 6.976, 10.907], [7.987, 2.81, 9.263], [5.287, 7.364, 11.79], [3.577, 5.791, 7.283], [5.587, 7.264, 14.924], [9.646, 9.429, 8.216], [1.666, 3.479, 5.356], [8.868, 8.116, 10.184], [0.365, 2.667, 7.454], [9.612, 4.525, 12.813], [0.706, 6.159, 14.295], [6.63, 6.561, 7.086], [2.725, 1.775, 6.978], [2.504, 6.864, 6.684], [7.392, 6.573, 8.531], [5.84, 3.81, 11.114], [1.425, 1.167, 11.508], [7.766, 5.382, 16.34], [6.426, 0.661, 8.658], [5.564, 0.422, 10.014], [8.665, 4.44, 11.529], [10.016, 9.482, 6.648], [9.395, 3.806, 5.583], [9.058, 3.183, 10.475], [8.859, 5.678, 10.529], [5.184, 8.952, 11.719], [0.58, 0.2, 6.465], [7.458, 3.812, 16.36], [1.262, 1.297, 7.467], [8.175, 3.65, 7.896], [7.003, 2.709, 5.657], [7.123, 4.375, 11.967], [3.838, 6.708, 11.236], [0.353, 3.848, 6.307], [1.536, 0.612, 8.896], [5.041, 6.431, 7.375], [8.256, 5.833, 17.845], [3.737, 4.37, 6.537], [10.093, 5.014, 14.301], [5.783, 1.675, 5.966], [3.136, 2.977, 5.972], [4.646, 6.396, 17.97], [4.432, 2.27, 5.239], [6.436, 6.114, 15.721], [7.929, 3.869, 6.31], [3.487, 5.33, 10.286], [1.687, 0.03, 10.391], [6.676, 9.743, 7.924], [6.801, 7.912, 6.181], [5.627, 1.62, 7.601], [6.175, 0.134, 5.524], [5.639, 6.946, 13.307], [0.434, 5.36, 6.924], [0.163, 8.031, 6.231], [10.223, 8.529, 9.418], [0.59, 9.328, 10.521], [6.544, 2.981, 9.922], [4.955, 1.181, 18.035], [0.928, 6.899, 7.137], [2.892, 5.455, 8.714], [7.207, 5.324, 6.199], [4.538, 10.303, 11.118], [1.651, 3.2, 15.333], [2.501, 4.346, 11.097], [2.752, 3.996, 14.419], [1.527, 10.488, 16.13], [1.503, 0.127, 21.748], [10.247, 8.232, 23.758], [7.65, 9.445, 18.552], [3.286, 2.506, 18.27], [3.25, 1.543, 22.232], [8.956, 5.699, 15.251], [9.933, 0.298, 17.81], [6.751, 0.174, 23.703], [9.956, 9.144, 19.771], [10.248, 6.792, 22.235], [1.65, 8.791, 15.028], [10.374, 1.269, 20.204], [5.155, 5.45, 19.618], [4.998, 7.906, 21.944], [3.42, 1.463, 20.099], [1.13, 10.308, 19.464], [6.634, 0.963, 20.159], [4.999, 9.38, 23.333], [8.51, 5.378, 21.749], [3.249, 0.174, 23.704], [8.496, 7.904, 21.947], [5.304, 10.129, 16.522], [0.247, 3.916, 19.28], [9.25, 8.098, 17.062], [6.745, 8.232, 23.761], [4.999, 2.658, 21.941], [6.751, 5.423, 23.704], [5.0, 4.129, 23.332], [8.593, 0.488, 19.583], [2.999, 9.375, 19.848], [10.252, 5.423, 23.708], [3.25, 5.425, 23.706], [3.25, 8.234, 23.759], [8.51, 0.126, 21.749], [1.502, 5.377, 21.749], [10.252, 0.172, 23.706], [6.599, 2.585, 17.636], [4.094, 0.649, 12.404], [8.5, 2.655, 21.946], [3.239, 6.694, 20.126], [4.741, 3.445, 17.113], [1.589, 8.943, 17.683], [1.499, 7.905, 21.948], [6.369, 3.958, 19.224], [4.799, 0.022, 19.718], [3.248, 6.794, 22.233], [6.747, 6.794, 22.235], [1.5, 9.379, 23.334], [10.132, 6.473, 19.957], [3.579, 0.024, 15.826], [1.92, 6.282, 17.709], [5.004, 0.131, 21.748], [10.251, 2.982, 23.756], [8.5, 9.378, 23.333], [6.748, 2.984, 23.757], [1.502, 2.655, 21.944], [1.502, 4.128, 23.333], [8.644, 7.697, 19.019], [3.252, 2.983, 23.758], [7.02, 0.782, 16.464], [1.467, 5.304, 19.57], [6.749, 1.545, 22.233], [8.299, 2.313, 18.684], [4.03, 7.048, 15.299], [8.503, 4.129, 23.333], [3.22, 7.876, 18.471], [10.032, 10.33, 15.198], [8.696, 10.008, 16.594], [10.251, 1.542, 22.232], [5.001, 5.379, 21.747], [1.95, 1.001, 17.932], [1.733, 1.663, 14.849], [0.269, 0.245, 13.199], [6.176, 8.721, 15.346], [2.954, 2.566, 12.634], [2.089, 3.516, 16.857], [3.271, 4.216, 19.365], [8.677, 4.353, 19.612], [3.688, 5.164, 16.384], [4.889, 3.13, 12.147], [6.841, 6.703, 20.052], [0.126, 3.687, 15.049], [0.805, 3.555, 9.927], [3.026, 9.561, 13.576], [2.612, 6.66, 13.291], [4.872, 9.079, 18.155], [0.608, 7.355, 16.187]]}, "structure_after_r2SCAN": {"cell_angstrom": [10.5, 10.5, 29.0], "elements": "O O O O O Si Si O Si Si Si Si O O O O O O Si O O O Si O Si Si O Si Si O O O O O O Si O O O O Si O O O O Si Si Si O O O Si Si Si O O O O O O O Si O O O Si O O Si Si O O Hf O O O Hf Hf O O O O Hf O O Hf O O Hf O Hf O O O Hf O O O O O Hf Hf O O O O O O O Hf O O O O O O O Hf Hf Hf Hf O O O O O Hf O O Hf Hf O O Hf Hf O O Hf Hf O Hf Hf O O O Ag O Dy O O Dy Dy O O O Ag Ag Ag O Dy", "tags": "0001110111010010110000111011001110100011000101001010110000100111100011111221121121211121112222111222211222222112111211222111222222121121121112211111111111111111", "positions_angstrom": [[0.65, 7.372, 8.692], [7.923, 1.244, 8.921], [8.606, 9.774, 5.908], [5.008, 4.834, 10.17], [3.172, 9.824, 10.308], [7.868, 6.868, 10.022], [7.054, 9.508, 6.351], [6.542, 6.982, 10.868], [7.974, 2.808, 9.255], [5.23, 7.315, 11.73], [3.577, 5.791, 7.283], [5.314, 6.898, 14.8], [9.646, 9.429, 8.216], [1.666, 3.479, 5.356], [8.867, 8.117, 10.193], [0.365, 2.667, 7.454], [9.7, 4.552, 12.67], [0.778, 5.685, 14.485], [6.63, 6.561, 7.086], [2.725, 1.775, 6.978], [2.504, 6.864, 6.684], [7.392, 6.573, 8.531], [5.852, 3.819, 11.127], [1.44, 1.149, 11.46], [7.568, 5.081, 16.175], [6.426, 0.661, 8.658], [5.566, 0.398, 10.009], [8.682, 4.437, 11.461], [10.016, 9.482, 6.648], [9.395, 3.806, 5.583], [9.064, 3.165, 10.437], [8.855, 5.667, 10.45], [5.18, 8.909, 11.719], [0.58, 0.2, 6.465], [7.142, 3.542, 16.06], [1.262, 1.297, 7.467], [8.175, 3.65, 7.896], [7.003, 2.709, 5.657], [7.159, 4.38, 11.94], [3.771, 6.747, 11.129], [0.353, 3.848, 6.307], [1.536, 0.612, 8.896], [5.041, 6.431, 7.375], [7.975, 5.352, 17.735], [3.737, 4.37, 6.537], [10.0, 4.74, 14.271], [5.783, 1.675, 5.966], [3.136, 2.977, 5.972], [4.185, 5.991, 17.744], [4.432, 2.27, 5.239], [6.356, 5.988, 15.622], [7.929, 3.869, 6.31], [3.479, 5.338, 10.271], [1.71, 0.01, 10.38], [6.676, 9.743, 7.924], [6.801, 7.912, 6.181], [5.627, 1.62, 7.601], [6.175, 0.134, 5.524], [5.55, 6.738, 13.18], [0.434, 5.36, 6.924], [0.163, 8.031, 6.231], [10.218, 8.521, 9.417], [0.592, 9.312, 10.53], [6.534, 2.99, 9.91], [4.64, 0.849, 17.904], [0.928, 6.899, 7.137], [2.892, 5.455, 8.714], [7.207, 5.324, 6.199], [4.537, 10.246, 11.101], [1.1, 2.602, 15.193], [2.507, 4.33, 11.061], [2.291, 3.3, 14.323], [1.003, 10.083, 16.126], [1.076, -0.324, 21.549], [9.82, 7.781, 23.559], [7.194, 9.053, 18.328], [2.888, 2.06, 18.048], [2.823, 1.092, 22.033], [8.826, 5.472, 15.144], [9.461, -0.094, 17.438], [6.325, -0.278, 23.504], [9.502, 8.769, 19.556], [9.821, 6.341, 22.036], [1.607, 8.486, 14.954], [9.94, 0.838, 19.99], [4.707, 5.027, 19.386], [4.572, 7.455, 21.746], [3.025, 1.041, 19.905], [0.74, 9.85, 19.401], [6.237, 0.514, 20.004], [4.573, 8.929, 23.134], [8.084, 4.927, 21.55], [2.823, -0.277, 23.506], [8.07, 7.453, 21.748], [4.819, 9.891, 16.351], [-0.196, 3.493, 19.098], [8.758, 7.608, 17.005], [6.319, 7.781, 23.562], [4.572, 2.207, 21.742], [6.324, 4.972, 23.505], [4.573, 3.678, 23.133], [8.161, 0.096, 19.344], [2.62, 8.924, 19.726], [9.826, 4.972, 23.509], [2.823, 4.974, 23.507], [2.824, 7.783, 23.56], [8.084, -0.325, 21.55], [1.075, 4.926, 21.55], [9.825, -0.279, 23.507], [6.204, 2.287, 17.276], [4.077, 0.606, 12.368], [8.073, 2.204, 21.747], [2.819, 6.242, 19.932], [4.28, 3.057, 16.803], [1.125, 8.511, 17.599], [1.072, 7.454, 21.749], [5.93, 3.574, 18.916], [4.407, -0.378, 19.53], [2.821, 6.343, 22.035], [6.32, 6.342, 22.036], [1.073, 8.928, 23.135], [9.739, 6.08, 19.805], [3.1, 0.032, 15.789], [1.461, 5.891, 17.531], [4.578, -0.32, 21.549], [9.825, 2.531, 23.557], [8.073, 8.927, 23.135], [6.321, 2.533, 23.558], [1.076, 2.204, 21.745], [1.075, 3.677, 23.134], [8.21, 7.258, 18.908], [2.825, 2.532, 23.559], [6.592, 0.431, 16.204], [1.011, 4.884, 19.371], [6.322, 1.094, 22.034], [7.815, 1.902, 18.436], [3.797, 6.409, 15.014], [8.076, 3.678, 23.134], [2.792, 7.46, 18.314], [9.674, 9.221, 15.112], [8.165, 9.464, 16.406], [9.824, 1.091, 22.033], [4.574, 4.928, 21.548], [1.497, 0.548, 17.89], [0.838, 1.076, 14.787], [0.169, -0.726, 13.086], [5.648, 8.441, 15.212], [2.94, 2.529, 12.448], [1.57, 2.954, 16.699], [2.844, 3.795, 19.082], [8.236, 3.884, 19.448], [3.029, 4.749, 16.22], [4.926, 3.117, 12.158], [6.399, 6.276, 19.844], [-0.348, 3.273, 14.897], [0.83, 3.359, 10.042], [2.937, 9.625, 13.596], [2.327, 6.93, 13.232], [4.367, 8.74, 17.902], [0.151, 7.138, 16.031]]}, "notes_on_the_results": {"known_limit": "Where our DFT code holds a lanthanide's 4f shell in the core, it uses pslibrary's PAW files with an added f projector. That projector was set by agreement with VASP, so a repeat in VASP isn't wholly independent. "}, "run_times": ["melt and quench of 2 cells with the learned potential PET-MAD, 64 runs (160 atoms): 2,062 to 4,887 s each on 4 vCPUs (AMD EPYC, Intel Xeon).", "r²SCAN relaxation in our DFT code, 120 runs (160 atoms): 135 to 909 s each on 16 vCPUs (AMD EPYC, Intel Xeon).", "HSE06 single point in our DFT code, 3 runs (160 atoms): 547 to 818 s each on 16 vCPUs (AMD EPYC)."]}